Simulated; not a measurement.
{"formula": "La4Bi4O3S8F", "space_group": "I-42m", "property": "optical response and colour of a metal", "method": {"name": "r²SCAN+rVV10", "program": "dft", "known_error": "In our tests on 21 metals, its reflectance near 633 nm missed the measured one by 4 percentage points in the median, but by 19 to 28 in copper, TiN and AuAl₂, and in an earlier test by 38 in VN."}, "notes": ["The spectrum is that of independent particles, without local fields or spin–orbit coupling. The free electrons' damping isn't calculated, but taken as 0.1 eV. The transitions between bands are smeared by 0.1 eV, and their lifetimes, which would smooth peaks and dips, are left out.", "A reflectance is a flat surface's at normal incidence, and the colour is that of its mirror reflection in daylight. They and ε are means over polarisations. The film is free-standing and has that mean ε, and the sunlight is AM1.5G. The sphere is far smaller than the wavelength, and a value for a range is a mean over photon energy. The dip is the lowest clear local minimum from 390 to 750 nm, and its place is only rough.", "r²SCAN+rVV10 misplaces the f levels of La, so the transitions from or to them are unreliable.", "The lowest plasmon is taken as the first energy at which ε₁ rises through zero with an ε₂ under 2, or under 5 if that zero is sharp. The strongest peak of energy loss can lie far higher."], "structure": {"cell": {"a": 5.727, "c": 27.076}, "sites": [["La", "8i", 0.2396, 0.2396, 0.0489], ["Bi", "8i", 0.2492, 0.2492, 0.3115], ["O", "2a", 0, 0, 0], ["O", "4c", 0, 0.5, 0], ["S", "8i", 0.2461, 0.2461, 0.4057], ["S", "8i", 0.245, 0.245, 0.1916], ["F", "2b", 0, 0, 0.5]], "relaxed_in": "r²SCAN+rVV10", "starting_structure": "a calculated one from the Materials Project"}, "values": {"unscreened_plasma_energy_of_free_electrons_eV": 2.91, "least_unscreened_plasma_energy_over_polarisations_eV": 0.15, "polarisation_of_plasmon_and_onset": "across c", "lowest_plasmon_eV": 1.3, "interband_onset_eV": null, "width_of_clear_window_above_plasmon_eV": 0.26, "reflectance_percent": {"450 nm": 40, "550 nm": 38, "633 nm": 36, "650 nm": 35}, "permittivity_at_633_nm": {"ε1": 9.8, "ε2": 8.5}, "dip_in_reflectance": {"wavelength_nm": 490, "reflectance_percent": 33}, "interband_ε2": {"0.5 eV": 20, "0.75 eV": 9.4, "1 eV": 2.1, "1.25 eV": 0.67, "1.5 eV": 0.38, "2 eV": 8.5, "3 eV": 8.2, "5 eV": 6.1}, "colour_CIELAB": {"L*": 67, "a*": 0, "b*": -2, "C*": 2}, "sunlight_absorbed_by_an_opaque_piece_percent": 61, "daylight_through_a_10_nm_film_percent": 43, "width_of_hyperbolic_range_eV": 0.93, "absorption_of_a_small_sphere_in_water_um2_per_um3": {"400 to 700 nm": 11, "700 to 1350 nm": 8.3}, "mean_interband_ε2_from_800_to_2500_nm": 5.1}, "ground_state": {"method": "r²SCAN+rVV10", "program": "dft", "energy_above_hull_meV_per_atom": 2, "magnetic_order": "none"}, "notes_on_the_results": {"notes": ["The free electrons' plasma energy is 2.91 eV (3.6 across c and 0.1 along c). The plasmon is given for light polarised across c, where the crystal conducts best. With the transitions between bands, the lowest plasmon lies at 1.30 eV, where that polarisation's ε₁ rises through zero and ε₂, with the free electrons' part, is 1.4. By axis, the lowest plasmons are: 1.30 eV across c and none under 8 eV (a zero at 6.95 eV is too damped) along c.", "Up to 8 eV, the mean ε₂ of the transitions between bands has local peaks of 9.9 at 2.2 eV, 11 at 2.8 eV and 11 at 4.3 eV. For light polarised across c, the ε₂ of the transitions between bands is already over 1 at 0.3 eV, the lowest energy that is looked at, so no onset is given. But it falls under 1 higher up. Counting only energies below 5 eV, it stays there longest from 1.25 eV, and that stretch ends at 1.56 eV. It stays under 1 from the plasmon up to 1.56 eV, which is a clear window of 0.26 eV.", "At 633 nm, by axis, ε is 9.8 + 13i across c and 9.6 + 0.33i along c. Depending on the polarisation, it reflects 41% across c and 26% along c, a contrast of 14 points by the unrounded values.", "Between 0.5 and 5 eV, a small sphere of it in water absorbs with its most prominent peak at 1.19 eV, where its cross-section for each volume is 42 μm² per μm³ and ε is −3.2 + 2.0i for the polarisation that absorbs most. The sphere's plasmon needs ε₁ near −3.5 and a small ε₂.", "From 0.3 eV, the lowest energy that is looked at, to 1.23 eV the crystal is hyperbolic: ε₁ is negative for one polarisation and positive for another, and in both larger in size than ε₂. The loss matters least at 1.00 eV, where ε is −11 + 4.3i across c and 8.0 + 0.09i along c. Its upper end is set by the negative ε₁, and just beyond it ε is −1.6 + 1.7i across c.", "The remaining notes are on the crystal's structure and ground state.", "The ground state's Fermi level lies about 0.5 eV above a gap of about 1.1 eV, with 1 electron between them for every 20 atoms.", "Spin–orbit coupling takes the ground state's density of states at the Fermi level from 0.19 to 0.15 per eV per atom."]}, "run_times": {"this_property": ["r²SCAN+rVV10 single point with independent-particle optics (20 atoms, 128 k-points, 64-point k-mesh for the optics, 265 bands, k·p interpolation between the k-points): 78 s on 16 vCPUs (AMD EPYC)."]}}